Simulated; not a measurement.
{"formula": "ZrAuZn2", "space_group": "F-43m", "property": "relaxed structure and formation energy", "method": {"name": "r²SCAN", "program": "our DFT code", "known_error": "On alloys and other crystals with few anions or none in our tests, it missed measured formation enthalpies by 0.05 eV per atom and volumes by 1.5% on average. Its competing phases and elements may have used any of our builds. Put on one zero, their energies agreed within 0.13 meV per atom in nine of ten, but about one magnetic run in fifty ended in another state."}, "notes": ["A learned potential took the relaxation's first steps, and DFT finished it. No distortion of lower symmetry was looked for, except any that an order of spins or orbitals brings, so the crystal may be unstable against one.", "The values with spin–orbit coupling rest on a further run, with no atom moved. All the others leave it out. In our tests on six compounds, our DFT code and VASP differed by 0.01 eV per atom on average in the coupling's effect on the formation energy.", "The hull is built from a list of measured and predicted phases of these elements, in the same method. Most of those were relaxed by a learned potential and then loosely by DFT, which in a few left the potential's cell as it was.", "In our tests the cohesive energies of 22 transition metals missed by 0.4 eV per atom on average, and a compound carries its elements' errors in proportion.", "The states at the Fermi level are averaged over about 0.1 eV.", "A label such as Zn1 counts that element's sites, in the structure's order.", "The formation energy is relative to ω-Zr (lower in r²SCAN than its usual form), fcc Au and hcp Zn."], "values": {"formation_energy_eV_per_atom": -0.373, "energy_above_hull_meV_per_atom": 53, "cohesive_energy_eV_per_atom": 3.39, "band_gap_eV": 0.0, "states_at_fermi_level_per_eV_per_atom": 0.32, "unenhanced_sommerfeld_coefficient_mJ_per_K2_per_mol_of_atoms": 0.76, "density_g_per_cm3": 10.28, "volume_Å3_per_atom": 16.92, "magnetic_order": "none", "formation_energy_with_spin_orbit_eV_per_atom": -0.392, "band_gap_with_spin_orbit_eV": 0.0, "states_at_fermi_level_with_spin_orbit_per_eV_per_atom": 0.32, "dimensions_of_bonding": 3, "is_polar": false, "nearest_neighbours_Å": {"Au–Zn": 2.8, "Zr–Zn": 2.8}, "neighbours": {"Zr": "10 Zn (4 at 2.80 and 6 at 3.23 Å) and 4 Au at 2.80 Å", "Au": "10 Zn (4 at 2.80 and 6 at 3.23 Å) and 4 Zr at 2.80 Å", "Zn1": "4 Au at 2.80 Å, 4 Zn at 2.80 Å and 6 Zr at 3.23 Å", "Zn2": "4 Zr at 2.80 Å, 4 Zn at 2.80 Å and 6 Au at 3.23 Å"}, "lowest_mixture_of_other_formulas": [{"formula": "ZrAuZn", "space_group": "P6_3/mmc", "share_of_atoms": 0.462, "formation_energy_eV_per_atom": -0.536, "structure_is_from": "Alexandria"}, {"formula": "Zr2AuZn16", "space_group": "R3m", "share_of_atoms": 0.365, "formation_energy_eV_per_atom": -0.216, "structure_is_from": "Alexandria"}, {"formula": "Zr3Au4Zn2", "space_group": "C2/m", "share_of_atoms": 0.173, "formation_energy_eV_per_atom": -0.575, "structure_is_from": "Alexandria"}], "energy_above_that_mixture_meV_per_atom": 52}, "structure": {"cell": {"a": 6.469}, "sites": [["Zr", "4a", 0, 0, 0], ["Au", "4c", 0.25, 0.25, 0.25], ["Zn", "4b", 0.5, 0.5, 0.5], ["Zn", "4d", 0.75, 0.75, 0.75]], "relaxed_in": "r²SCAN", "before_relaxation": {"source": "a calculated one from the Open Quantum Materials Database", "space_group": "F-43m", "cell": {"a": 6.526}, "sites": [["Zr", "4a", 0, 0, 0], ["Au", "4c", 0.25, 0.25, 0.25], ["Zn", "4b", 0.5, 0.5, 0.5], ["Zn", "4d", 0.75, 0.75, 0.75]]}}, "notes_on_the_results": {"notes": ["The crystal lies 53 meV per atom above another structure of this formula, one from Alexandria in space group Cmcm. That structure has a formation energy of −0.426 eV per atom and 17.0 Å³ per atom, and is listed with 8 atoms in its primitive cell. On its own mesh of k-points, that structure's gap is zero in r²SCAN.", "No lower state came from starting with parallel spins."]}, "run_times": {"relaxation_and_ground_state": ["The learned potential PET-MAD, first guess at the structure, which DFT may not use (4 atoms): 9 s on 4 vCPUs (AMD EPYC).", "Our DFT code, r²SCAN single point, 4 runs (4 atoms): from 6 s (8×8×8 k-mesh, spin-polarised, light settings) to 10 s (5×5×5 k-mesh, spin-polarised) on 4 vCPUs, summing to 28 s.", "Our DFT code, r²SCAN relaxation, 2 runs (4 atoms, 4 steps): 12 s (8×8×8 k-mesh) and 14 s (15×15×15 k-mesh) on 4 vCPUs (AMD EPYC).", "Our DFT code, r²SCAN single point with band energies (4 atoms, 9×9×9 k-mesh, bands at 108 k-points): 9 s on 4 vCPUs (Intel Xeon).", "Our DFT code, r²SCAN single point with density of states (4 atoms, 2,000 k-points): 14 s on 4 vCPUs (Intel Xeon).", "Our DFT code, r²SCAN+SOC single point with density of states (4 atoms, 2,000 k-points): 7 s on 16 vCPUs (AMD EPYC).", "Together these used 7.6 vCPU-minutes."]}}